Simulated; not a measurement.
{"formula": "Y4PdSe3", "space_group": "Cmmm", "property": "band gap", "method": {"name": "HSE06, without phonons or spin–orbit coupling", "program": "dft", "known_error": "In our tests HSE06 closed several narrow gaps, of up to 0.3 eV, and an optical one of 0.75 eV. A zero can also be false where the real crystal has a lower symmetry."}, "notes": ["The calculation keeps the crystal's symmetry, so it could miss a gap that needs orbitals or charges to order, or atoms to pair."], "structure": {"cell": {"a": 8.288, "b": 11.65, "c": 4.019}, "sites": [["Y", "4g", 0.2643, 0, 0], ["Y", "4j", 0, 0.2536, 0.5], ["Pd", "2c", 0.5, 0, 0.5], ["Se", "2d", 0, 0, 0.5], ["Se", "4e", 0.25, 0.25, 0]], "relaxed_in": "r²SCAN", "starting_structure": "a calculated one from the Alexandria database"}, "values": {"band_gap_eV": 0.0}, "ground_state": {"method": "r²SCAN", "program": "dft", "energy_above_hull_meV_per_atom": 31, "band_gap_eV": 0.0, "magnetic_order": "none"}, "run_times": {"this_property": ["HSE06 single point with band energies (8 atoms, 105 k-points, bands at 10 k-points): 31 s on 16 vCPUs (AMD EPYC).", "HSE06 single point (8 atoms, 105 k-points): 18 s on 16 vCPUs (AMD EPYC).", "Together these used 13 vCPU-minutes."]}}